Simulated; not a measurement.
{"formula": "Fe3Br8", "space_group": "C2/m", "property": "relaxed structure and formation energy", "method": {"name": "r²SCAN+U+rVV10 (U = 2.5 eV on Fe)", "program": "dft", "known_error": "On oxides and halides with a U in our tests, it missed measured formation enthalpies by 0.03 eV per atom and volumes by 2% on average. Its competing phases and elements may have used any of our builds. Put on one zero, their energies agreed within 0.13 meV per atom in nine of ten, but about one magnetic run in fifty ended in another state."}, "notes": ["The hull is built from a list of measured and predicted phases of these elements, in the same method. Most of those were relaxed by a learned potential and then loosely by DFT, which in a few left the potential's cell as it was.", "The energies of the metals with a U, and of O₂, F₂ and Cl₂, each have a shift that is fitted to measured formation enthalpies.", "A label such as Fe1 counts that element's sites, in the structure's order.", "The formation energy is relative to Fe's fitted energy and solid Br₂.", "Our list of phases has no other structure of this formula, so none was compared.", "Its gap is called direct or indirect in the zone of the magnetic cell, which is twice as large as the crystal's primitive cell and folds its bands.", "In our tests on five chlorides and bromides, the gap in r²SCAN with a U was up to 1.5 eV too narrow.", "r²SCAN+U+rVV10 can choose the wrong magnetic order, or give one to a crystal that really has none."], "caution": "Some of these results are doubtful; see the notes after them.", "values": {"formation_energy_eV_per_atom": -0.662, "energy_above_hull_meV_per_atom": 45, "band_gap_eV": 1.98, "gap_is_direct": false, "least_direct_gap_eV": 2.03, "density_g_per_cm3": 4.1, "volume_Å3_per_atom": 29.72, "magnetic_order": "antiferromagnetic", "kind_of_order_is_decided_in_this_method": true, "net_moment_μB_per_formula_unit": 0.0, "dimensions_of_bonding": 1, "is_polar": false, "nearest_neighbours_Å": {"Fe–Br": 2.29}, "neighbours": {"Fe1": "6 Br (4 at 2.63 and 2 at 2.65 Å) [FeBr₆ octahedron]", "Fe2": "4 Br (1 at 2.29, 1 at 2.38 and 2 at 2.39 Å) [FeBr₄ tetrahedron, angles 101 to 112°]", "Br1": "2 Fe at 2.38 and 2.65 Å (124° apart)", "Br2": "1 Fe at 2.29 Å", "Br3": "2 Fe at 2.39 and 2.63 Å (84° apart)"}, "shortest_distances_of_other_pairs_Å": {"Fe–Fe": 3.35}, "lowest_mixture_of_other_formulas": [{"formula": "FeBr3", "space_group": "R-3", "share_of_atoms": 0.727, "formation_energy_eV_per_atom": -0.658, "structure_is_from": "the Materials Project"}, {"formula": "FeBr2", "space_group": "P-3m1", "share_of_atoms": 0.273, "formation_energy_eV_per_atom": -0.838, "structure_is_from": "the Materials Project"}], "energy_above_that_mixture_meV_per_atom": 45}, "structure": {"cell": {"a": 13.246, "b": 7.871, "c": 6.277, "beta": 87.53}, "sites": [["Fe", "2a", 0, 0, 0], ["Fe", "4i", 0.1717, 0, 0.3767], ["Br", "4i", 0.1681, 0, 0.7558], ["Br", "4i", 0.3388, 0, 0.2649], ["Br", "8j", 0.0816, 0.2346, 0.2373]], "relaxed_in": "r²SCAN+U+rVV10 (U = 2.5 eV on Fe)", "before_relaxation": {"source": "a calculated one from the Open Quantum Materials Database", "space_group": "C2/m", "cell": {"a": 13.845, "b": 8.552, "c": 6.24, "beta": 92.17}, "sites": [["Fe", "2a", 0, 0, 0], ["Fe", "4i", 0.1616, 0, 0.3931], ["Br", "4i", 0.1608, 0, 0.7784], ["Br", "4i", 0.322, 0, 0.3131], ["Br", "8j", 0.0755, 0.2186, 0.2392]]}}, "notes_on_the_results": {"notes": ["DFT reaches this structure both by itself and after a learned potential has taken the relaxation's first steps. No distortion of lower symmetry was looked for, except any that an order of spins or orbitals brings, so the crystal may be unstable against one.", "Through its 6 Br, Fe1 shares edges with 2 Fe, and corners with 2 Fe (Fe–Br–Fe 124°). Through its 4 Br, Fe2 shares an edge with 1 Fe, and a corner with 1 Fe (Fe–Br–Fe 124°).", "The strongest bonds, judged by their lengths, form chains, and the shortest contact between those is Br–Br at 3.83 Å.", "Occupations of the d shells' natural orbitals, out of 1 for each spin, with U = 2.5 eV on Fe: Fe1, majority 1.00 × 4, 0.99 and minority 0.95, 0.15, 0.12, 0.03 × 2; Fe2, majority 1.00 × 5 and minority 0.28 × 2, 0.26, 0.13, 0.11.", "The electrons with a U may settle in several states, and this is the lowest that a search found in this cell."]}, "run_times": {"relaxation_and_ground_state": ["The learned potential PET-OMat, first guess at the structure, which DFT may not use (11 atoms): 13 s on 4 vCPUs (AMD EPYC).", "r²SCAN+U+rVV10 single point, 16 runs: from 5 s (11 atoms, 24 k-points, light settings) to 32 s (11 atoms, 30 k-points, spin-polarised) on 4 vCPUs, summing to 3.5 min.", "r²SCAN+U+rVV10 single point, 15 runs (spin-polarised, light settings): from 6 s (11 atoms, 50 k-points) to 43 s (22 atoms, 30 k-points) on 16 vCPUs, summing to 3.4 min.", "r²SCAN+U+rVV10 search for the lowest filling of the orbitals, 3 runs (9 k-points, spin-polarised, light settings): from 42 s (22 atoms) to 2.6 min (11 atoms) on 4 vCPUs (Intel Xeon), summing to 5.5 min.", "r²SCAN+U+rVV10 relaxation, 5 runs (spin-polarised): from 13 s (11 atoms, 24 k-points, 5 steps) to 47 s (22 atoms, 18 k-points, 6 steps) on 16 vCPUs, summing to 1.9 min.", "r²SCAN+U+rVV10 relaxation, 2 runs (11 atoms, spin-polarised, 2 steps): 11 s (24 k-points) and 34 s (30 k-points) on 4 vCPUs (Intel Xeon).", "r²SCAN+U+rVV10 single point with band energies (22 atoms, 60 k-points, bands at 46 k-points, spin-polarised): 89 s on 16 vCPUs (Intel Xeon).", "r²SCAN+U+rVV10 single point with band energies, 2 runs (22 atoms, 60 k-points, spin-polarised): 74 s (bands at 18 k-points) and 2.3 min (bands at 11 k-points) on 4 vCPUs.", "Together these used 2.7 vCPU-hours."]}}